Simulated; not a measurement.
{"material": "amorphous SiO₂/largely crystalline HfO₂ with an oxide layer of Ce, at 10.9×10¹⁴ cations/cm²", "family": "thinner and thicker dipole layers between amorphous silica and largely crystalline hafnia", "design": {"dopant": "Ce", "codopant": null, "share": 50, "cations": 12}, "added_cations_1e14_per_cm2": {"Ce": 10.88}, "method": "Learned potentials made this structure. NEP89 quenched the two films, and PET-MAD relaxed them, and then, with every mass set to 25 u, melted the middle of the stack at 5000 K, held it at 3200 K for 4.5 ps, cooled it to 1400 K in 9 ps and then to 100 K, and relaxed it. r²SCAN at 500 eV (PAW, Γ point, dipole correction) then relaxed it for up to 12 steps, towards 0.12 eV/Å. Atoms tagged 0 stayed where the potentials put them, and those tagged 2 moved as one body. The undoped stacks' and crystalline oxides' values were calculated beforehand in the DFT code, with the same PAW files. A threshold shift is the vacuum step of a blank, which is the same stack with a layer of HfO₂, less this stack's. The blank's layer has as many cations as this one. What HSE06 adds to the blank is taken from a blank with eight. No cell was tested for whether bonds still join the silica to the hafnia.", "check_against_measurements": "At this dose the method failed its check. With La, Al and Y, mean shifts from the blank were 0.37 V off, where predicting no shift gives 0.29, though the three came out in the measured order. From the stack with no layer, which wasn't the check's zero, they were 0.20 V off. The measured values were interpolated or scaled from other doses, and the other elements and quantities are unchecked at this one. No measured shift was compared for Ce.", "limits": "There is no silicon channel, gate metal or fixed charge, and the layer was put at the interface by hand. The potentials have no explicit long-range electrostatics. PET-MAD's energies favour large dipoles more than r²SCAN's do, so it probably exaggerates differences between layers. The slab's free faces can set its gap. The melt's height is fixed by an assumed volume for each oxide, which the added thickness mostly repeats.", "note": "This is one small glass. Its step scatters from glass to glass by 0.6 to 1.2 V, depending on the layer, so only the mean of many is a prediction. A state's shares are as the DFT code divides it among the atoms, and another division would give other shares.", "zero_of_the_shifts": "The blank only adds HfO₂ to HfO₂, which should shift nothing, yet its vacuum step lies 0.41 ± 0.05 V from that of the stack with no layer, for an unknown cause. So the zero of these shifts is unsure by about that much, and those from the blank were mostly more negative than the measured ones.", "threshold_shift_of_all_cells_V": {"mean": -0.742, "standard_error": 0.063, "cells": 125, "mean_from_the_stack_with_no_layer": -0.341}, "r2SCAN": {"vacuum_step_hafnia_less_silica_eV": -1.078, "slab_gap_eV": 1.131, "highest_filled_state_shares": {"O": 0.95, "Si": 0.0, "Hf": 0.04, "Ce": 0.0}, "lowest_empty_state_shares": {"O": 0.04, "Si": 0.0, "Hf": 0.0, "Ce": 0.96}, "threshold_shift_V": -0.751, "largest_force_left_eV_per_angstrom": 0.204, "dopants": {"Ce": {"effective_coordination_number": 5.13, "oxygen_bond_angstrom": 2.222, "share_of_its_oxygens_on_Si": 0.48, "share_of_its_oxygens_on_Hf": 0.37}}, "Si_O_Si_bridges": 37, "oxygens_on_one_Si": 22, "O_O_bonds": 0}, "structure_from_the_learned_potentials": {"cell_angstrom": [10.5, 10.5, 31.0], "elements": "O Si O O O O Si O O O Si O O O Si O O Si O Si O Si O O O Si O Si Si O Si Si O O O O Si O O O O O Si O O O O O Si Si Si Si O O O O O O O O Si O O Si Si Si O O Si O Si O O Hf O Hf Hf Hf Hf O Hf O Hf Hf O O Hf O Hf O Hf O Hf O O Hf O O O Hf O Hf O O O O O O O O O O Hf O O O O O O O O O O O Hf Hf Hf O Hf O O Hf O O O O Hf O Hf O Hf O O O Ce O Ce O O O Ce O O Ce O O O O O Ce O O O O Ce Ce O O O Ce Ce Ce O O Ce O O O O Ce", "tags": "010100001001101001000101011101000010001111011110110101011011111010010011112211221221121212112222111112212221122121222111122212211112121112222121111111111111111111111111111111111111", "positions_angstrom": [[2.121, 7.28, 5.345], [6.917, 8.453, 9.957], [10.264, 1.556, 8.08], [6.288, 6.124, 13.839], [2.691, 8.242, 7.834], [8.355, 8.876, 6.899], [4.831, 10.38, 6.228], [0.05, 10.174, 6.119], [1.668, 10.33, 17.385], [6.27, 8.581, 8.467], [0.687, 0.964, 6.856], [0.083, 0.064, 11.546], [1.084, 2.486, 10.219], [10.127, 7.461, 5.716], [2.38, 1.319, 17.297], [0.096, 8.623, 8.132], [5.405, 4.219, 6.494], [6.103, 5.538, 10.107], [1.073, 3.748, 7.684], [0.381, 2.865, 8.839], [3.674, 9.359, 5.65], [8.487, 3.662, 10.565], [3.021, 3.514, 5.822], [10.283, 10.406, 14.879], [0.8, 4.905, 5.361], [6.348, 6.417, 15.463], [0.167, 6.515, 12.224], [2.928, 8.206, 13.762], [0.868, 6.426, 5.928], [4.345, 0.122, 12.558], [1.425, 3.586, 6.109], [3.498, 0.993, 8.451], [4.831, 1.484, 5.754], [4.603, 10.494, 7.821], [7.989, 2.221, 11.23], [6.742, 6.724, 6.737], [9.913, 8.779, 6.669], [4.023, 2.496, 8.053], [5.291, 2.154, 11.394], [5.667, 2.754, 15.83], [0.576, 7.91, 15.507], [3.088, 1.604, 15.822], [6.857, 8.356, 6.981], [6.959, 6.872, 10.316], [4.528, 4.292, 17.753], [9.482, 3.625, 9.319], [8.417, 8.949, 10.184], [1.055, 6.288, 7.547], [5.532, 4.972, 12.995], [10.128, 5.165, 12.931], [1.317, 7.613, 8.437], [0.275, 8.972, 14.332], [0.813, 2.128, 5.706], [1.532, 8.963, 13.258], [2.126, 0.716, 7.599], [2.713, 2.003, 12.372], [1.255, 2.481, 17.407], [6.137, 9.443, 5.985], [9.393, 5.269, 14.374], [1.384, 7.517, 10.038], [5.214, 9.235, 12.426], [2.599, 4.819, 10.352], [7.214, 5.19, 16.163], [5.452, 5.758, 7.108], [6.679, 2.253, 12.222], [3.242, 7.932, 6.316], [4.287, 6.706, 6.501], [3.453, 0.812, 10.051], [4.372, 2.923, 6.51], [5.309, 5.519, 8.714], [3.886, 1.327, 11.532], [6.597, 0.076, 16.228], [8.28, 2.193, 21.498], [10.394, 9.732, 18.247], [2.602, 3.506, 23.634], [4.352, 4.92, 24.12], [4.403, 5.994, 20.331], [9.574, 3.804, 21.4], [4.352, 10.167, 24.134], [6.106, 6.032, 23.84], [6.148, 8.694, 21.477], [9.601, 3.502, 23.638], [0.852, 4.917, 24.12], [2.63, 8.787, 21.513], [6.021, 9.911, 19.846], [2.602, 0.78, 23.838], [9.788, 8.016, 21.637], [4.351, 8.793, 25.605], [9.978, 3.052, 18.219], [7.848, 3.544, 25.593], [4.371, 0.695, 20.095], [3.961, 2.236, 21.35], [9.603, 2.251, 25.222], [2.601, 8.754, 23.65], [4.349, 3.548, 25.591], [0.853, 10.165, 24.134], [0.656, 9.831, 22.048], [1.213, 7.406, 21.21], [0.499, 2.073, 21.675], [7.722, 5.986, 20.035], [6.025, 4.73, 19.914], [7.854, 4.918, 24.123], [0.852, 6.352, 25.651], [8.135, 6.951, 18.305], [4.353, 1.109, 25.65], [6.099, 3.507, 23.636], [6.1, 8.755, 23.65], [0.524, 3.712, 19.849], [7.797, 7.42, 21.573], [0.853, 1.108, 25.652], [0.855, 3.546, 25.591], [2.826, 4.694, 20.154], [2.602, 7.499, 25.229], [7.96, 9.986, 22.032], [7.858, 6.351, 25.654], [9.602, 0.774, 23.842], [6.104, 0.78, 23.84], [4.01, 8.124, 12.51], [6.035, 7.29, 19.778], [2.725, 10.025, 20.032], [4.47, 10.038, 21.998], [9.604, 6.03, 23.836], [9.6, 8.751, 23.649], [4.352, 6.353, 25.649], [6.105, 3.347, 21.472], [7.851, 10.165, 24.136], [6.103, 2.256, 25.221], [8.882, 9.346, 17.067], [2.174, 3.258, 21.477], [7.724, 4.697, 21.951], [5.161, 5.435, 11.454], [2.603, 2.256, 25.22], [6.013, 2.109, 19.805], [2.601, 6.032, 23.835], [2.303, 5.835, 16.877], [10.239, 5.047, 17.556], [9.551, 0.652, 21.202], [7.853, 1.106, 25.655], [9.604, 7.498, 25.229], [0.852, 8.793, 25.605], [6.104, 7.501, 25.231], [0.866, 4.703, 22.115], [7.848, 8.792, 25.607], [4.621, 4.745, 22.015], [1.151, 5.919, 19.369], [6.653, 3.783, 12.882], [8.088, 9.982, 14.763], [3.636, 1.434, 18.341], [6.178, 9.281, 13.704], [0.563, 7.78, 18.163], [8.062, 3.395, 14.904], [3.48, 9.05, 15.017], [8.454, 3.995, 19.424], [2.901, 7.926, 17.041], [9.43, 2.339, 13.92], [2.577, 6.648, 13.955], [9.685, 6.081, 20.619], [0.961, 4.2, 12.969], [9.857, 1.101, 19.158], [2.524, 5.674, 11.93], [4.834, 6.455, 16.036], [3.126, 7.109, 19.152], [4.683, 9.029, 17.477], [9.592, 9.234, 20.07], [3.588, 4.463, 15.948], [6.659, 8.789, 17.964], [4.16, 4.484, 13.646], [4.304, 7.53, 21.638], [9.162, 4.42, 11.823], [4.882, 0.695, 15.113], [9.444, 6.703, 16.546], [6.33, 3.233, 17.982], [7.107, 4.305, 10.067], [8.402, 2.675, 16.948], [0.553, 2.001, 12.273], [9.405, 8.582, 13.466], [5.905, 9.194, 10.984], [6.825, 1.366, 13.568], [7.26, 7.738, 15.773], [10.247, 8.564, 11.223]]}, "structure_after_r2SCAN": {"cell_angstrom": [10.5, 10.5, 31.0], "elements": "O Si O O O O Si O O O Si O O O Si O O Si O Si O Si O O O Si O Si Si O Si Si O O O O Si O O O O O Si O O O O O Si Si Si Si O O O O O O O O Si O O Si Si Si O O Si O Si O O Hf O Hf Hf Hf Hf O Hf O Hf Hf O O Hf O Hf O Hf O Hf O O Hf O O O Hf O Hf O O O O O O O O O O Hf O O O O O O O O O O O Hf Hf Hf O Hf O O Hf O O O O Hf O Hf O Hf O O O Ce O Ce O O O Ce O O Ce O O O O O Ce O O O O Ce Ce O O O Ce Ce Ce O O Ce O O O O Ce", "tags": "010100001001101001000101011101000010001111011110110101011011111010010011112211221221121212112222111112212221122121222111122212211112121112222121111111111111111111111111111111111111", "positions_angstrom": [[2.121, 7.28, 5.345], [6.906, 8.419, 9.942], [10.264, 1.556, 8.08], [6.45, 5.911, 13.709], [2.691, 8.242, 7.834], [8.355, 8.876, 6.899], [4.831, 10.38, 6.228], [0.05, 10.174, 6.119], [1.61, 10.75, 17.117], [6.27, 8.581, 8.467], [0.687, 0.964, 6.856], [0.105, 0.045, 11.466], [1.023, 2.459, 10.25], [10.127, 7.461, 5.716], [2.42, 1.685, 16.928], [0.096, 8.623, 8.132], [5.405, 4.219, 6.494], [6.177, 5.534, 10.04], [1.073, 3.748, 7.684], [0.381, 2.865, 8.839], [3.674, 9.359, 5.65], [8.516, 3.709, 10.506], [3.021, 3.514, 5.822], [10.59, 10.797, 14.31], [0.8, 4.905, 5.361], [6.409, 6.446, 15.281], [0.155, 6.568, 12.049], [2.909, 8.124, 13.773], [0.868, 6.426, 5.928], [4.281, -0.022, 12.484], [1.425, 3.586, 6.109], [3.498, 0.993, 8.451], [4.831, 1.484, 5.754], [4.603, 10.494, 7.821], [8.08, 2.232, 11.09], [6.742, 6.724, 6.737], [9.913, 8.779, 6.669], [4.023, 2.496, 8.053], [5.39, 1.86, 11.127], [5.904, 2.527, 15.564], [0.783, 8.416, 15.462], [3.122, 1.65, 15.448], [6.857, 8.356, 6.981], [7.115, 6.824, 10.22], [4.446, 4.392, 17.124], [9.556, 3.744, 9.304], [8.323, 9.078, 10.27], [1.055, 6.288, 7.547], [5.487, 4.915, 12.849], [10.127, 5.234, 12.779], [1.317, 7.613, 8.437], [0.47, 9.258, 14.123], [0.813, 2.128, 5.706], [1.644, 8.911, 13.023], [2.126, 0.716, 7.599], [2.893, 2.056, 12.306], [1.367, 2.913, 16.911], [6.137, 9.443, 5.985], [9.496, 5.434, 14.268], [1.448, 7.517, 10.026], [5.166, 9.097, 12.395], [2.622, 4.83, 10.074], [7.133, 5.204, 16.092], [5.452, 5.758, 7.108], [6.721, 2.131, 11.986], [3.242, 7.932, 6.316], [4.287, 6.706, 6.501], [3.351, 0.708, 10.024], [4.372, 2.923, 6.51], [5.309, 5.519, 8.714], [3.93, 1.21, 11.447], [6.808, 0.074, 15.94], [8.313, 2.452, 21.104], [10.338, 10.073, 17.898], [2.69, 3.735, 23.188], [4.44, 5.149, 23.674], [4.517, 6.17, 20.036], [9.677, 4.043, 20.992], [4.44, 10.396, 23.688], [6.194, 6.261, 23.394], [6.258, 8.911, 21.075], [9.689, 3.731, 23.192], [0.94, 5.146, 23.674], [2.806, 8.855, 20.995], [6.156, 10.079, 19.394], [2.69, 1.009, 23.392], [9.817, 8.304, 21.231], [4.439, 9.022, 25.16], [10.046, 3.345, 17.817], [7.936, 3.774, 25.147], [4.473, 0.882, 19.665], [4.019, 2.403, 20.907], [9.691, 2.48, 24.776], [2.689, 8.983, 23.204], [4.436, 3.777, 25.145], [0.941, 10.394, 23.688], [0.685, 10.108, 21.562], [1.206, 7.632, 20.993], [0.567, 2.334, 21.252], [7.797, 6.171, 19.62], [6.092, 4.891, 19.465], [7.942, 5.147, 23.678], [0.94, 6.581, 25.205], [8.314, 7.24, 17.963], [4.44, 1.338, 25.205], [6.187, 3.736, 23.19], [6.188, 8.984, 23.205], [0.646, 3.943, 19.43], [7.842, 7.624, 21.135], [0.941, 1.337, 25.206], [0.943, 3.775, 25.145], [2.946, 4.922, 19.721], [2.69, 7.728, 24.784], [8.028, 10.201, 21.612], [7.946, 6.58, 25.208], [9.69, 1.004, 23.397], [6.192, 1.009, 23.394], [4.05, 7.91, 12.594], [6.082, 7.462, 19.304], [2.898, 10.094, 19.455], [4.542, 10.248, 21.508], [9.691, 6.259, 23.39], [9.688, 8.98, 23.203], [4.44, 6.582, 25.204], [6.266, 3.51, 21.048], [7.939, 10.394, 23.69], [6.19, 2.485, 24.775], [8.983, 9.532, 16.604], [2.278, 3.476, 21.05], [7.796, 4.934, 21.502], [5.188, 5.47, 11.342], [2.691, 2.485, 24.774], [6.111, 2.261, 19.399], [2.689, 6.261, 23.389], [2.362, 6.472, 16.985], [10.355, 5.338, 17.176], [9.618, 0.905, 20.823], [7.94, 1.335, 25.21], [9.692, 7.727, 24.784], [0.94, 9.022, 25.16], [6.192, 7.73, 24.785], [0.98, 4.951, 21.652], [7.935, 9.021, 25.161], [4.708, 4.907, 21.595], [1.212, 6.178, 19.145], [6.457, 3.603, 12.699], [8.167, 10.118, 14.412], [3.657, 1.771, 17.988], [6.198, 9.206, 13.607], [0.673, 8.226, 18.036], [8.037, 3.571, 14.614], [3.418, 9.119, 14.924], [8.595, 4.25, 19.034], [2.812, 8.621, 17.186], [9.431, 2.508, 13.674], [2.418, 6.624, 14.083], [9.742, 6.312, 20.24], [0.945, 4.263, 12.759], [9.935, 1.428, 18.771], [2.482, 5.717, 11.617], [4.918, 6.733, 15.766], [3.137, 7.541, 19.259], [4.734, 9.645, 17.072], [9.518, 9.547, 19.654], [3.212, 5.098, 15.645], [6.737, 8.914, 17.574], [4.083, 4.631, 13.524], [4.528, 7.693, 21.379], [8.977, 4.572, 11.807], [4.882, 0.601, 15.027], [9.618, 6.999, 16.177], [6.254, 3.401, 17.534], [7.112, 4.252, 9.962], [8.494, 2.86, 16.579], [0.701, 1.939, 12.367], [9.553, 8.628, 13.502], [5.759, 8.992, 10.923], [6.94, 1.202, 13.278], [7.425, 7.718, 15.486], [10.26, 8.609, 11.102]]}, "run_times": ["melt and quench of 2 cells with the learned potential PET-MAD, 64 runs (180 atoms): 2,544 to 5,465 s each on 4 vCPUs (AMD EPYC, Intel Xeon).", "r²SCAN relaxation, 127 runs (180 atoms): 558 to 12,392 s each on 16 vCPUs (AMD EPYC, Intel Xeon).", "HSE06 single point, 4 runs (180 atoms): 775 to 987 s each on 16 vCPUs (AMD EPYC, Intel Xeon)."]}